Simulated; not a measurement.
{"formula": "CsCuO", "space_group": "Cmcm", "property": "lattice thermal conductivity", "of": {"temperature_K": 600}, "method": {"name": "the phonons' Boltzmann equation with three-phonon, four-phonon and isotope scattering, and wave-like tunnelling between branches, on forces from r²SCAN+rVV10", "program": "The DFT code, phono3py 4.13 and FourPhonon 1.3, with our own scripts for the force constants", "known_error": "In our tests near 300 K, some in PBEsol, crystals that were too anharmonic for this method or had imaginary modes came out at 0.3 to 4 times the measured value."}, "notes": ["Wavevectors q are in the reciprocal axes of the conventional cell.", "The remaining notes are on the crystal's structure and ground state.", "r²SCAN+rVV10 puts Cu's and Ag's filled d levels too high, so such a compound's gap is typically 0.8 to 1.5 eV too narrow, and can close."], "caution": "Some of these results are doubtful; see the notes after them.", "structure": {"cell": {"a": 5.958, "b": 10.303, "c": 4.925}, "sites": [["Cs", "4c", 0, 0.317, 0.25], ["Cu", "4a", 0, 0, 0], ["O", "4c", 0, 0.8709, 0.25]], "relaxed_in": "r²SCAN+rVV10", "starting_structure": "a measured one from the Crystallography Open Database"}, "values": {"conductivity_W_per_m_K": null}, "ground_state": {"method": "r²SCAN+rVV10", "program": "dft", "energy_above_hull_meV_per_atom": 0, "magnetic_order": "none"}, "notes_on_the_results": {"notes": ["The conductivity isn't settled, since in displacements as large as thermal motion's at 600 K the cubic forces are 33.7% of the harmonic ones, and we trust force constants of the lattice at rest only up to 30%. The fitted force constants give no imaginary phonon.", "Its phonons' widths are on average 12.0% of their frequencies, where we trust this perturbation theory only up to 8%. The solution itself came to 0.79 W/(m K), as a mean over directions. That and the figures below may be far off, and count as no values. In our tests, crystals that were too anharmonic mostly came out at 0.4 to 0.9 times their measured conductivities, but CuI at 4 times. The force constants were fitted to the forces in 156 randomly displaced supercells, with Born charges found by perturbation theory with r²SCAN.", "By direction, the solution came to 0.61 W/(m K) along a, 0.48 along b and 1.28 along c.", "The heat capacity is 1.58 MJ/(m³ K). In displacements as large as classical thermal motion's, the cubic forces are 34% of the harmonic ones. The strongest bonds set that figure, which says little of a loosely held atom. Over all the modes, most of which carry little heat, the phonons' widths are on average 12.0% of their frequencies. Four-phonon collisions make 29% of the scattering of those that carry the heat.", "Half of the heat is carried by phonons below 37 cm⁻¹, and nine tenths below 230, in a spectrum that reaches 656 and whose widest gap runs from 289 to 490. Half is carried by free paths of over 2.5 nm, in modes that hold 5.0% of the heat capacity. Half is carried by phonons that are faster than 1.6 km/s, and half by those that live longer than 1.7 ps. These medians follow whichever modes still carry the heat, so more scattering can raise them. Those figures are of the mean over directions. In the worst one, half of the heat is carried by modes that hold 0.35% of the heat capacity, and the carriers' velocities have a median component that way of 1.0 km/s, and their lifetimes a median of 6.0 ps. In the best, those are 6.1%, 1.7 km/s and 0.57 ps.", "By frequency, in steps of 50 cm⁻¹ from zero, the shares of the heat are 57, 16, 3, 9, 10 and 1%, with 4% above 300. By branch, counted from the lowest at each wavevector, the first 6 carry 20, 19, 17, 4, 5 and 4%, and the other 12 together 32%.", "These are the 8 modes with the largest shares of the heat on this mesh of 2,002 wavevectors, each with its number of equivalent wavevectors, its frequency, speed and lifetime, and their joint share: branch 3 at q = (0, 1/7, 0), ×2, 11 cm⁻¹, 2.4 km/s, 43 ps, 2.0%; branch 3 at q = (1/11, 1/7, 0), ×4, 20 cm⁻¹, 3.1 km/s, 12 ps, 1.8%; branch 2 at q = (1/11, 0, 0), ×2, 6 cm⁻¹, 1.1 km/s, 140 ps, 1.7%; branch 3 at q = (1/11, 0, 0), ×2, 17 cm⁻¹, 3.4 km/s, 14 ps, 1.4%; branch 2 at q = (0, 1/7, 0), ×2, 5 cm⁻¹, 1.2 km/s, 110 ps, 1.3%; branch 3 at q = (1/11, 1/7, 1/13), ×8, 23 cm⁻¹, 2.7 km/s, 5.8 ps, 1.2%; branch 1 at q = (1/11, 0, 0), ×2, 5 cm⁻¹, 0.97 km/s, 110 ps, 1.0%; branch 1 at q = (0, 1/7, 1/13), ×4, 7 cm⁻¹, 1.1 km/s, 45 ps, 0.8%. The modes nearest Γ also stand for the longer waves that the mesh misses, so their shares, and those of the lowest frequencies, depend on the mesh. The four-phonon rates are sampled at random, so the lifetime and share of a mode that is scattered mostly that way can be far off.", "It would be 46% higher without four-phonon scattering, the same with one isotope of each element, and 8% lower by relaxation times, which treat every collision as resisting the flow. Tunnelling between modes gives 21% of it, or 0.17 W/(m K), which is left out of the shares of the heat above. Our own correction for the longest sound waves, which phono3py's mesh samples poorly, gives 5% of the conductivity. In grains of 100 nm, whose walls scatter every phonon, it is 0.73 W/(m K), or 92% as much. That includes 0.17 W/(m K) of tunnelling, which was calculated again with the walls' scattering added to the modes' widths. Of the heat in those grains, tunnelling aside, half is carried below 44 cm⁻¹ and nine tenths below 231, and the lowest three branches carry 52%. With tunnelling, the conductivity within such a grain is 0.54 W/(m K) along a, 0.42 along b and 1.24 along c. Tunnelling isn't calculated again for the mean values without four-phonon scattering and with one isotope of each element, but is held at 0.17 W/(m K).", "By the fitted force constants, the lowest optical mode at Γ is 45 cm⁻¹, moving the atoms mostly along c, with 50% of its kinetic energy on Cu, 37% on Cs and 13% on O; and the lowest mode of the waves that double the cell, at q = (1/2, 1/2, 0), is 23 cm⁻¹, moving the atoms mostly along c, with 46% of its kinetic energy on Cs, 44% on Cu and 10% on O. Under 40 cm⁻¹ the fit can be off by tens of cm⁻¹, and can hide a weak instability. A mode can be low because its atoms are heavy, so these shares needn't show which atom is held most loosely.", "At 600 K its phonons are strongly damped. Heat then also shifts their frequencies, which is left out, and can change the value by a third or more.", "A separate calculation of its harmonic spectrum, by frozen waves, found no imaginary mode at its own wavevectors."]}, "run_times": {"this_property": ["Drawing of randomly displaced supercells: 1 s on 4 vCPUs (Intel Xeon).", "r²SCAN+rVV10 single point, 102 runs: from 6 s (30 atoms, 9 k-points) to 16 s (30 atoms, 16 k-points) on 16 vCPUs (AMD EPYC), summing to 18 min.", "r²SCAN+rVV10 single point, 58 runs: from 12 s (18 atoms, 18 k-points) to 24 s (24 atoms, 12 k-points) on 4 vCPUs (AMD EPYC), summing to 17 min.", "r²SCAN DFPT permittivity and Born charges with their ground state (6 atoms, 160 k-points, further k-points of its own for the field's response): 12 s on 16 vCPUs (AMD EPYC).", "phono3py and FourPhonon, phonon Boltzmann transport with three-phonon scattering and randomly sampled four-phonon processes, after a fit of force constants to given forces (6 atoms, 2,002 three-phonon q-points): 4.4 min on 16 vCPUs (Intel Xeon).", "Together these used 7.3 vCPU-hours."]}}